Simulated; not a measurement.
{"formula": "YAg3Zn8", "space_group": "P3m1", "property": "optical response and colour of a metal", "method": {"name": "r²SCAN", "program": "dft", "known_error": "In our tests on 21 metals, its reflectance near 633 nm missed the measured one by 4 percentage points in the median, but by 19 to 28 in copper, TiN and AuAl₂, and in an earlier test by 38 in VN."}, "notes": ["The spectrum is that of independent particles, without local fields or spin–orbit coupling. The free electrons' damping isn't calculated, but taken as 0.1 eV. The transitions between bands are smeared by 0.1 eV, and their lifetimes, which would smooth peaks and dips, are left out.", "A reflectance is a flat surface's at normal incidence, and the colour is that of its mirror reflection in daylight. They and ε are means over polarisations. The film is free-standing and has that mean ε, and the sunlight is AM1.5G. The sphere is far smaller than the wavelength, and a value for a range is a mean over photon energy.", "r²SCAN puts the filled d bands of Ag too high, so any transitions from them begin too low, in a true metal by some tenths of an eV.", "The lowest plasmon is taken as the first energy at which ε₁ rises through zero with an ε₂ under 2, or under 5 if that zero is sharp. The strongest peak of energy loss can lie far higher. Over 8 eV ε₁ often grazes zero, so the plasmon can be many eV wide, and another zero could have counted. Its energy hasn't been tested against measurement."], "values": {"unscreened_plasma_energy_of_free_electrons_eV": 4.02, "least_unscreened_plasma_energy_over_polarisations_eV": 3.79, "polarisation_of_plasmon_and_onset": "along c", "lowest_plasmon_eV": 11.83, "interband_onset_eV": null, "reflectance_percent": {"450 nm": 62, "550 nm": 65, "633 nm": 70, "650 nm": 70}, "permittivity_at_633_nm": {"ε1": -15, "ε2": 25}, "interband_ε2": {"0.5 eV": 111, "0.75 eV": 56, "1 eV": 63, "1.25 eV": 42, "1.5 eV": 32, "2 eV": 23, "3 eV": 14, "5 eV": 4.8}, "plasmonic_quality_−ε1/ε2_at_633_nm": 0.6, "colour_CIELAB": {"L*": 85, "a*": 3, "b*": 3, "C*": 4}, "sunlight_absorbed_by_an_opaque_piece_percent": 32, "daylight_through_a_10_nm_film_percent": 21, "width_of_hyperbolic_range_eV": 0.0, "absorption_of_a_small_sphere_in_water_um2_per_um3": {"400 to 700 nm": 14, "700 to 1350 nm": 3.5}, "mean_interband_ε2_from_800_to_2500_nm": 55}, "structure": {"cell": {"a": 5.08, "c": 8.638}, "sites": [["Y", "1a", 0, 0, 0], ["Ag", "1a", 0, 0, 0.3697], ["Ag", "1b", "1/3", "2/3", 0.4991], ["Ag", "1b", "1/3", "2/3", 0.8543], ["Zn", "1c", "2/3", "1/3", 0.4443], ["Zn", "1c", "2/3", "1/3", 0.9371], ["Zn", "3d", 0.498, 0.502, 0.203], ["Zn", "3d", 0.8361, 0.1639, 0.6832]], "relaxed_in": "r²SCAN", "starting_structure": "a calculated one from the Alexandria database"}, "ground_state": {"method": "r²SCAN", "program": "dft", "energy_above_hull_meV_per_atom": 82, "magnetic_order": "none"}, "notes_on_the_results": {"notes": ["The free electrons' plasma energy is 4.02 eV (3.8 across c and 4.4 along c). The plasmon is given for light polarised along c, where the crystal conducts best. With the transitions between bands, the lowest plasmon lies at 11.83 eV, where that polarisation's ε₁ rises through zero and ε₂, with the free electrons' part, is 1.1.", "For light polarised along c, the ε₂ of the transitions between bands is already over 1 at 0.3 eV, the lowest energy that is looked at, so no onset is given. A clear window, in which it stays under 1 just above the plasmon, is looked for only where the plasmon lies under 5 eV.", "At 633 nm, depending on the polarisation, it reflects 69% across c and 71% along c, a contrast of 2 points.", "The absorption of a small sphere of it in water has no strong, clear peak between 0.5 and 5 eV, but rises to 106 μm² per μm³ by 5 eV. The sphere's plasmon needs ε₁ near −3.5 and a small ε₂.", "From 0.81 eV to 0.95 eV, ε₁ is negative for one polarisation and positive for another. But to count as hyperbolic it has to be larger in size than ε₂ in both, and no such range is 0.05 eV wide. Within that stretch it comes nearest at 0.88 eV, where ε is 5.7 + 62i across c and −28 + 69i along c."]}, "run_times": {"this_property": ["r²SCAN single point with independent-particle optics (12 atoms, 375 k-points, 147 bands, k·p interpolation between the k-points): 1.8 min on 4 vCPUs (AMD EPYC)."]}}